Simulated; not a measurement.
{"formula": "KBiCdBr6", "space_group": "P-31c", "property": "spin–orbit splittings at the band edges", "method": {"name": "r²SCAN with spin–orbit coupling", "program": "dft", "known_error": "In our tests on 11 semiconductors with no atom heavier than tellurium, r²SCAN's split-off energies were typically 5% under the measured ones (in Carrier and Wei, arXiv:cond-mat/0403409), while its gaps are usually too narrow, and its spin splittings have had only one test against measurement (Sakano et al., arXiv:1205.3005)."}, "notes": ["The bands, and so the gap, were made self-consistent with spin–orbit coupling, with no atom moved.", "The crystal has an inversion, which with time reversal keeps every level twofold, so no band's spins are split.", "Coordinates of k are in the reciprocal axes of the conventional cell.", "The remaining notes are on the crystal's structure and ground state.", "Without spin–orbit coupling, the gap in r²SCAN+rVV10 of a compound of Pb, Bi or Po can be far wider than the real one, as it is in PbTe and Bi₂Te₃.", "With spin–orbit coupling a gap in r²SCAN+rVV10 is usually too narrow, so it needn't be nearer the real one than the gap without."], "values": {"r²SCAN_gap_without_the_coupling_eV": 3.94, "r²SCAN_gap_with_the_coupling_eV": 2.89, "valence_top_at": "near k = (0.25, 0.12, 0.08)", "conduction_bottom_at": "H", "valence_spin_splitting_meV": 0, "valence_spin_splitting_coefficient_α_eV_Å": 0, "conduction_spin_splitting_meV": 0, "conduction_spin_splitting_coefficient_α_eV_Å": 0}, "structure": {"cell": {"a": 7.257, "c": 13.783}, "sites": [["K", "2b", 0, 0, 0], ["Bi", "2c", "1/3", "2/3", 0.25], ["Cd", "2d", "2/3", "1/3", 0.25], ["Br", "12i", 0.0097, 0.3731, 0.6315]], "relaxed_in": "r²SCAN+rVV10", "starting_structure": "a calculated one from the Alexandria database"}, "ground_state": {"method": "r²SCAN+rVV10", "program": "dft", "energy_above_hull_meV_per_atom": 23, "magnetic_order": "none"}, "notes_on_the_results": {"notes": ["Without the coupling, neither edge is a threefold level that lies clear of the other bands, so no split-off energy is given."]}, "run_times": {"this_property": ["r²SCAN single point, 2 runs (18 atoms): 12 s (32 k-points) and 14 s (75 k-points) on 4 vCPUs (AMD EPYC).", "r²SCAN single point with band energies, 3 runs (18 atoms, 32 k-points): from 8 s (bands at 30 k-points) to 24 s (bands at 39 k-points) on 16 vCPUs, summing to 42 s.", "r²SCAN+SOC single point with band energies (18 atoms, 32 k-points, with a search for the band edges over many further k-points): 27 s on 16 vCPUs (Intel Xeon).", "Together these used 20 vCPU-minutes."]}}